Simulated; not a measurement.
{"formula": "Sr2Pd5Sb3", "space_group": "Ibam", "property": "electric field gradients and quadrupole couplings", "method": {"name": "r²SCAN", "program": "our DFT code", "known_error": "In our tests on 74 crystals, 83 quadrupole couplings of various elements lay typically 10% from the measured ones, and within 25% four times in five, though small ones can be far off."}, "notes": ["The gradients are for atoms at rest. Vzz is the tensor's principal value of largest size. A coupling is the size of eQVzz/h, for the isotope's tabulated quadrupole moment Q (Stone, IAEA, INDC(NDS)-0833, 2021). A site's number counts its element's sites in the structure's order.", "Spin–orbit coupling is left out, which can move the gradients at and beside Sb. In our tests it moved some heavy elements' by next to nothing, and Bi's in Bi₂Se₃ by over half."], "caution": "Some of these results are doubtful; see the notes after them.", "structure": {"cell": {"a": 10.931, "b": 12.308, "c": 6.682}, "sites": [["Sr", "8j", 0.2336, 0.1284, 0], ["Pd", "4a", 0, 0, 0.25], ["Pd", "8g", 0, 0.2605, 0.25], ["Pd", "8j", 0.1452, 0.3904, 0], ["Sb", "4b", 0.5, 0, 0.25], ["Sb", "8j", 0.1183, 0.8661, 0]], "relaxed_in": "r²SCAN", "starting_structure": "a calculated one from the Alexandria database"}, "values": {"sites": {"Sr": {"Vzz_1e21_V_per_m2": -2.31, "asymmetry": 0.25, "isotope": "87Sr", "quadrupole_coupling_size_MHz": 17.0, "highest_NQR_line_MHz": 2.83}, "Pd1": {"Vzz_1e21_V_per_m2": 2.96, "asymmetry": 0.58, "isotope": "105Pd", "quadrupole_coupling_size_MHz": 47.3, "highest_NQR_line_MHz": 13.4}, "Pd2": {"Vzz_1e21_V_per_m2": 2.36, "asymmetry": 0.28, "isotope": "105Pd", "quadrupole_coupling_size_MHz": 37.6, "highest_NQR_line_MHz": 11.1}, "Pd3": {"Vzz_1e21_V_per_m2": 4.44, "asymmetry": 0.52, "isotope": "105Pd", "quadrupole_coupling_size_MHz": 70.8, "highest_NQR_line_MHz": 20.3}, "Sb1": {"Vzz_1e21_V_per_m2": 13.9, "asymmetry": 0.74, "Vzz_axis": "along c", "isotope": "121Sb", "quadrupole_coupling_size_MHz": 183, "highest_NQR_line_MHz": 50.4}, "Sb2": {"Vzz_1e21_V_per_m2": -3.51, "asymmetry": 0.28, "Vzz_axis": "at 65° to its shortest bond (to Pd)", "isotope": "121Sb", "quadrupole_coupling_size_MHz": 46.0, "highest_NQR_line_MHz": 13.6}}}, "ground_state": {"method": "r²SCAN", "program": "our DFT code", "energy_above_hull_meV_per_atom": 42, "magnetic_order": "none"}, "notes_on_the_results": {"notes": ["By Löwdin's projections, Sb1's p orbital along the axis of Vzz holds 1.00 electrons, and the two across it 1.21 each on average; Sb2's p orbital along the axis of Vzz holds 1.21 electrons, and the two across it 1.17 each on average. These counts move charge from anions to cations, so they compare only between sites with like neighbours, and to about 0.03 electron. In our tests such counts followed large changes of a gradient, but not always those of about 10%.", "The gradient at Pd1, Pd2 and Pd3 is what is left of large parts that cancel. In our repeats of gradients over 0.3 × 10²¹ V/m² that passed our other checks, our DFT code's and VASP's sizes differed by over a quarter at 3 of 36 sites of Pd and 12 of 55 of Pt.", "At Sr, Pd1, Pd2 and Pd3, a coarser mesh of k-points may change the gradient by up to a quarter, or by 0.04 × 10²¹ V/m² where it is small."]}, "run_times": {"this_property": ["Our DFT code, r²SCAN single point with electric field gradients, 2 runs (20 atoms): 24 s (256 k-points) and 41 s (500 k-points) on 16 vCPUs (AMD EPYC).", "Our DFT code, r²SCAN single point (20 atoms, 256 k-points): 47 s on 16 vCPUs (AMD EPYC).", "Together these used 30 vCPU-minutes."]}}